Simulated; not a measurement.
{"material": "amorphous SiO₂/largely crystalline HfO₂ with an oxide layer of 75% Tm and 25% Po", "family": "dipole layers between amorphous silica and largely crystalline hafnia", "design": {"dopant": "Po", "codopant": "Tm", "share": 75}, "added_cations_1e14_per_cm2": {"Po": 1.81, "Tm": 5.44}, "method": "Learned potentials made this structure. NEP89 quenched the two films, and PET-MAD relaxed them, and then, with every mass set to 25 u, melted the middle of the stack at 5000 K, held it at 3200 K for 4.5 ps, cooled it to 1400 K in 9 ps and then to 100 K, and relaxed it. r²SCAN in our DFT code at 500 eV (PAW, Γ point, dipole correction) then relaxed it for up to 12 steps, towards 0.12 eV/Å. Atoms tagged 0 stayed where the potentials put them, and those tagged 2 moved as one body. The undoped stacks' and crystalline oxides' values were calculated beforehand in our DFT code, with the same PAW files. A threshold shift is the vacuum step of a blank, which is the same stack with a layer of HfO₂, less this stack's. The learned potential is poor for open 4f shells, so it melted Lu in place of Tm, and only the DFT relaxation tells the two apart. There Tm is trivalent, with its 4f electrons held in the core, so their levels are left out of the gap.", "check_against_measurements": "This method missed its check: for six elements, differences between mean shifts were 0.32 V off, where 0.25 was allowed and predicting no change gives 0.44. That supports a large change's direction, and not its size. The other quantities are unchecked. No measured shift was compared for Po. No measured shift was compared for Tm.", "limits": "There is no silicon channel, gate metal or fixed charge, and the layer was put at the interface by hand. The potentials have no explicit long-range electrostatics. PET-MAD's energies favour large dipoles more than r²SCAN's do, so it probably exaggerates differences between layers. The slab's free faces can set its gap. The melt's height is fixed by an assumed volume for each oxide, which the added thickness mostly repeats.", "note": "This is one small glass. Its step scatters from glass to glass by 0.6 to 1.2 V, depending on the layer, so only the mean of many is a prediction. A state's shares are as our DFT code divides it among the atoms, and another division would give other shares.", "caution": "Some of these results are doubtful; see the notes after them.", "zero_of_the_shifts": "The blank only adds HfO₂ to HfO₂, which should shift nothing, yet its vacuum step lies 0.26 ± 0.05 V from that of the stack with no layer, for an unknown cause. So the zero of these shifts is unsure by about that much, and those from the blank were mostly more negative than the measured ones.", "threshold_shift_of_all_cells_V": {"mean": -0.529, "standard_error": 0.073, "cells": 125, "mean_from_the_stack_with_no_layer": -0.262}, "r2SCAN": {"vacuum_step_hafnia_less_silica_eV": 0.076, "slab_gap_eV": 3.589, "highest_filled_state_shares": {"O": 0.95, "Si": 0.0, "Hf": 0.05, "Tm": 0.0, "Po": 0.0}, "lowest_empty_state_shares": {"O": 0.49, "Si": 0.02, "Hf": 0.04, "Tm": 0.0, "Po": 0.45}, "threshold_shift_V": -1.092, "largest_force_left_eV_per_angstrom": 0.056, "dopants": {"Po": {"effective_coordination_number": 3.77, "oxygen_bond_angstrom": 2.082, "share_of_its_oxygens_on_Si": 0.5, "share_of_its_oxygens_on_Hf": 0.62}, "Tm": {"effective_coordination_number": 5.23, "oxygen_bond_angstrom": 2.207, "share_of_its_oxygens_on_Si": 0.54, "share_of_its_oxygens_on_Hf": 0.42}}, "Si_O_Si_bridges": 41, "oxygens_on_one_Si": 14, "O_O_bonds": 0}, "structure_from_the_learned_potentials": {"cell_angstrom": [10.5, 10.5, 29.0], "elements": "O Si O O O Si Si Si Si O O Si O O O O Si O O O O O O Si O Si O O O O O Si O O O O Si O O Si O O Si O Si Si O O O Si Si Si Si O Si Si O Si O O O Si Si O O O O O O O O O O Hf O O O Hf Hf Hf O O O Hf O O O O Hf Hf Hf Hf O Hf Hf O O O O O Hf Hf O O O Hf Hf Hf O O O O O O O Hf O O O O O O O Hf O O Hf Hf Hf O O Hf O O O O Hf O O O O O O Hf O Tm O O Po Tm Tm Tm O O O O O O O O Po Tm Tm O O", "tags": "100111011111110000011000110101110111101010111000010100011101000001110001222211122121211111112122112221212221222211121112211212122111221122112212111111111111111111111", "positions_angstrom": [[1.77, 0.003, 11.898], [4.524, 10.298, 5.718], [1.972, 4.996, 6.264], [3.104, 10.472, 9.583], [1.661, 5.6, 10.921], [5.494, 0.535, 13.336], [3.104, 3.962, 6.834], [0.159, 5.759, 11.387], [5.902, 8.867, 11.044], [1.17, 8.746, 9.775], [3.488, 7.511, 16.928], [0.448, 0.281, 12.811], [5.406, 9.927, 12.159], [7.507, 3.18, 10.736], [4.598, 0.019, 7.356], [3.506, 0.895, 5.055], [0.924, 6.164, 6.729], [7.426, 4.479, 6.111], [9.435, 8.549, 8.428], [9.706, 4.506, 10.934], [7.535, 8.99, 11.048], [1.912, 10.171, 6.659], [0.801, 6.593, 8.298], [9.848, 1.529, 6.062], [0.392, 9.993, 14.265], [6.25, 6.194, 14.367], [3.828, 8.836, 5.494], [7.849, 0.94, 11.936], [4.62, 3.964, 6.167], [7.061, 3.929, 18.296], [4.757, 6.564, 8.782], [0.015, 7.731, 9.27], [3.237, 8.404, 8.012], [5.776, 2.089, 12.725], [6.281, 5.364, 12.916], [5.597, 7.346, 11.456], [2.299, 9.582, 10.7], [7.57, 10.186, 7.311], [7.977, 3.117, 13.484], [2.565, 8.672, 6.538], [9.844, 9.875, 11.941], [9.697, 3.078, 6.469], [7.341, 2.438, 12.174], [5.416, 9.234, 9.533], [6.047, 5.805, 11.366], [2.15, 1.126, 5.938], [9.974, 0.565, 7.375], [9.91, 5.659, 6.345], [6.497, 2.114, 6.698], [4.83, 5.012, 8.975], [7.138, 0.727, 6.128], [8.515, 10.265, 11.117], [8.919, 4.444, 6.817], [8.658, 4.427, 8.435], [4.135, 9.626, 8.641], [8.336, 4.44, 10.065], [3.226, 8.369, 11.147], [0.509, 6.006, 14.545], [6.092, 4.233, 8.313], [0.13, 1.795, 13.073], [2.488, 2.455, 6.833], [8.942, 10.105, 8.193], [6.124, 3.7, 6.77], [1.508, 7.546, 6.055], [8.492, 1.073, 5.283], [4.878, 4.871, 10.633], [8.83, 0.29, 9.633], [9.919, 6.992, 10.54], [3.309, 4.565, 8.299], [6.03, 0.002, 5.182], [0.724, 1.404, 5.205], [10.305, 4.695, 15.085], [3.541, 2.684, 22.128], [5.291, 3.801, 22.409], [0.044, 5.211, 21.927], [5.285, 5.172, 23.878], [10.291, 1.196, 18.036], [7.14, 0.026, 19.87], [7.166, 5.383, 19.723], [7.044, 1.218, 23.518], [7.042, 10.461, 21.936], [5.504, 1.832, 16.499], [1.79, 10.422, 23.89], [5.314, 2.743, 18.508], [7.039, 7.935, 22.119], [5.316, 9.304, 16.303], [1.744, 9.195, 20.305], [3.587, 9.614, 18.458], [2.13, 8.154, 18.566], [3.466, 0.43, 19.88], [10.39, 5.273, 19.774], [0.427, 0.014, 16.4], [3.53, 5.212, 21.927], [8.71, 2.638, 18.489], [8.795, 3.8, 22.412], [8.788, 5.175, 23.879], [1.616, 1.253, 19.935], [5.195, 4.216, 20.177], [8.797, 10.422, 23.888], [5.292, 10.423, 23.892], [5.289, 9.053, 22.419], [3.413, 5.3, 19.723], [3.538, 10.46, 21.935], [4.032, 3.435, 15.003], [0.044, 2.685, 22.129], [3.535, 6.463, 23.512], [1.792, 3.802, 22.415], [10.45, 10.454, 19.774], [0.043, 10.462, 21.931], [0.038, 7.936, 22.122], [5.295, 2.365, 23.938], [1.784, 7.615, 23.942], [6.157, 6.609, 18.6], [8.868, 9.775, 15.946], [5.451, 9.271, 20.254], [3.543, 1.216, 23.518], [7.019, 1.404, 18.33], [1.458, 6.315, 19.015], [4.783, 6.861, 14.528], [1.794, 2.365, 23.945], [5.289, 7.612, 23.94], [10.288, 3.958, 18.23], [8.842, 1.314, 20.032], [7.036, 6.465, 23.508], [8.311, 2.071, 16.233], [7.034, 5.211, 21.923], [5.26, 8.326, 18.358], [8.79, 9.053, 22.415], [0.044, 1.214, 23.519], [5.242, 1.426, 20.037], [6.969, 9.469, 18.105], [7.002, 0.321, 16.493], [7.046, 2.686, 22.125], [8.785, 7.615, 23.939], [6.692, 0.373, 14.427], [1.811, 4.048, 20.222], [1.787, 9.053, 22.415], [3.537, 7.936, 22.128], [3.713, 4.399, 17.933], [3.779, 7.214, 19.498], [1.788, 5.173, 23.889], [8.793, 2.366, 23.945], [8.792, 9.318, 20.309], [0.038, 6.467, 23.512], [1.153, 1.92, 16.049], [1.517, 2.696, 18.372], [8.76, 3.93, 20.285], [7.377, 5.705, 10.442], [9.028, 8.568, 14.272], [3.78, 5.322, 15.868], [2.887, 6.821, 9.806], [6.205, 3.08, 14.893], [2.066, 6.083, 14.883], [3.47, 1.799, 18.152], [10.327, 7.383, 15.25], [7.426, 7.261, 14.539], [4.101, 0.464, 14.153], [0.046, 6.197, 12.951], [0.48, 9.267, 18.044], [6.198, 5.063, 15.519], [3.706, 8.701, 15.195], [9.78, 2.793, 14.742], [3.355, 1.616, 15.828], [8.852, 6.428, 19.582], [2.358, 10.049, 16.176]]}, "structure_after_r2SCAN": {"cell_angstrom": [10.5, 10.5, 29.0], "elements": "O Si O O O Si Si Si Si O O Si O O O O Si O O O O O O Si O Si O O O O O Si O O O O Si O O Si O O Si O Si Si O O O Si Si Si Si O Si Si O Si O O O Si Si O O O O O O O O O O Hf O O O Hf Hf Hf O O O Hf O O O O Hf Hf Hf Hf O Hf Hf O O O O O Hf Hf O O O Hf Hf Hf O O O O O O O Hf O O O O O O O Hf O O Hf Hf Hf O O Hf O O O O Hf O O O O O O Hf O Tm O O Po Tm Tm Tm O O O O O O O O Po Tm Tm O O", "tags": "100111011111110000011000110101110111101010111000010100011101000001110001222211122121211111112122112221212221222211121112211212122111221122112212111111111111111111111", "positions_angstrom": [[1.703, -0.021, 11.857], [4.524, 10.298, 5.718], [1.972, 4.996, 6.264], [3.129, 10.449, 9.613], [1.601, 5.573, 10.928], [5.338, 0.399, 13.191], [3.104, 3.962, 6.834], [0.082, 5.702, 11.342], [5.897, 8.78, 10.94], [1.18, 8.711, 9.766], [3.246, 7.196, 16.702], [0.344, 0.13, 12.742], [5.333, 9.896, 11.933], [7.456, 3.094, 10.697], [4.598, 0.019, 7.356], [3.506, 0.895, 5.055], [0.924, 6.164, 6.729], [7.426, 4.479, 6.111], [9.435, 8.549, 8.428], [9.673, 4.422, 10.898], [7.521, 8.902, 10.965], [1.912, 10.171, 6.659], [0.801, 6.593, 8.298], [9.848, 1.529, 6.062], [0.268, 9.728, 14.106], [6.12, 6.046, 14.324], [3.828, 8.836, 5.494], [7.813, 0.848, 11.924], [4.62, 3.964, 6.167], [6.733, 3.524, 18.05], [4.75, 6.552, 8.772], [0.009, 7.72, 9.266], [3.237, 8.404, 8.012], [5.692, 1.968, 12.652], [6.285, 5.276, 12.861], [5.576, 7.283, 11.414], [2.293, 9.554, 10.705], [7.57, 10.186, 7.311], [7.874, 3.012, 13.446], [2.565, 8.672, 6.538], [9.8, 9.741, 11.805], [9.697, 3.078, 6.469], [7.257, 2.335, 12.136], [5.432, 9.137, 9.43], [6.022, 5.739, 11.341], [2.15, 1.126, 5.938], [9.974, 0.565, 7.375], [9.91, 5.659, 6.345], [6.497, 2.114, 6.698], [4.822, 5.003, 8.96], [7.138, 0.727, 6.128], [8.462, 10.204, 11.061], [8.919, 4.444, 6.817], [8.658, 4.427, 8.435], [4.135, 9.626, 8.641], [8.294, 4.363, 10.05], [3.188, 8.33, 11.177], [0.383, 5.873, 14.459], [6.092, 4.233, 8.313], [-0.042, 1.618, 13.052], [2.488, 2.455, 6.833], [8.942, 10.105, 8.193], [6.124, 3.7, 6.77], [1.508, 7.546, 6.055], [8.492, 1.073, 5.283], [4.838, 4.833, 10.608], [8.768, 0.31, 9.608], [9.872, 6.938, 10.486], [3.309, 4.565, 8.299], [6.03, 0.002, 5.182], [0.724, 1.404, 5.205], [10.214, 4.542, 14.987], [3.207, 2.23, 21.887], [4.957, 3.347, 22.169], [-0.29, 4.757, 21.687], [4.951, 4.718, 23.638], [9.993, 0.817, 17.815], [6.858, -0.414, 19.648], [6.836, 4.967, 19.484], [6.71, 0.764, 23.278], [6.708, 10.007, 21.696], [5.254, 1.471, 16.311], [1.456, 9.967, 23.65], [5.021, 2.316, 18.342], [6.705, 7.481, 21.879], [5.044, 9.018, 16.087], [1.391, 8.733, 20.077], [3.278, 9.199, 18.262], [1.824, 7.732, 18.373], [3.172, 0.022, 19.666], [10.059, 4.857, 19.537], [0.229, -0.311, 16.22], [3.196, 4.758, 21.687], [8.406, 2.239, 18.276], [8.461, 3.345, 22.171], [8.454, 4.72, 23.638], [1.315, 0.819, 19.711], [4.863, 3.782, 19.939], [8.463, 9.968, 23.648], [4.958, 9.968, 23.651], [4.955, 8.598, 22.178], [3.079, 4.885, 19.504], [3.204, 10.006, 21.694], [3.935, 3.194, 14.85], [-0.29, 2.23, 21.889], [3.201, 6.009, 23.272], [1.458, 3.348, 22.175], [10.141, 10.035, 19.545], [-0.291, 10.008, 21.69], [-0.296, 7.482, 21.882], [4.961, 1.91, 23.698], [1.45, 7.161, 23.702], [5.8, 6.175, 18.359], [8.667, 9.552, 15.706], [5.153, 8.828, 20.014], [3.209, 0.761, 23.278], [6.729, 0.987, 18.132], [1.133, 5.895, 18.784], [4.631, 6.662, 14.364], [1.46, 1.91, 23.705], [4.955, 7.158, 23.7], [9.974, 3.559, 17.977], [8.546, 0.881, 19.811], [6.702, 6.011, 23.267], [8.019, 1.86, 16.069], [6.7, 4.756, 21.683], [4.966, 7.929, 18.141], [8.456, 8.598, 22.174], [-0.29, 0.759, 23.278], [4.957, 0.994, 19.846], [6.7, 9.041, 17.873], [6.709, -0.067, 16.309], [6.712, 2.231, 21.884], [8.451, 7.16, 23.699], [6.515, 0.102, 14.259], [1.476, 3.63, 19.987], [1.453, 8.598, 22.175], [3.203, 7.481, 21.888], [3.366, 4.003, 17.706], [3.46, 6.79, 19.266], [1.454, 4.718, 23.649], [8.459, 1.911, 23.705], [8.492, 8.877, 20.064], [-0.296, 6.012, 23.272], [0.936, 1.647, 15.912], [1.236, 2.306, 18.172], [8.429, 3.506, 20.04], [7.348, 5.634, 10.418], [8.89, 8.3, 14.115], [3.633, 5.062, 15.72], [2.874, 6.779, 9.834], [6.144, 2.871, 14.91], [1.958, 5.945, 14.671], [3.2, 1.397, 17.956], [10.189, 7.221, 15.189], [7.268, 7.141, 14.584], [3.916, 0.26, 13.922], [-0.138, 6.142, 12.892], [0.234, 8.897, 17.782], [6.023, 4.896, 15.447], [3.437, 8.409, 15.005], [9.655, 2.61, 14.751], [3.16, 1.37, 15.605], [8.515, 5.996, 19.327], [2.175, 9.8, 15.964]]}, "notes_on_the_results": {"known_limit": "Where our DFT code holds a lanthanide's 4f shell in the core, it uses pslibrary's PAW files with an added f projector. That projector was set by agreement with VASP, so a repeat in VASP isn't wholly independent. "}, "run_times": ["melt and quench of 2 cells with the learned potential PET-MAD, 64 runs (165 atoms): 2,279 to 7,648 s each on 4 vCPUs (AMD EPYC, Intel Xeon).", "r²SCAN relaxation in our DFT code, 127 runs (165 atoms): 363 to 1,879 s each on 16 vCPUs (AMD EPYC, Intel Xeon).", "HSE06 single point in our DFT code, 4 runs (165 atoms): 775 to 1,304 s each on 16 vCPUs (AMD EPYC, Intel Xeon)."]}